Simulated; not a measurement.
{"formula": "Na2NiSeS", "space_group": "Cmc2_1", "property": "relaxed structure and formation energy", "method": {"name": "r²SCAN", "program": "dft", "known_error": "On compounds other than oxides and halides in our tests, it missed measured formation enthalpies by 0.06 eV per atom and volumes by 1.6% on average. Its competing phases and elements may have used any of our builds. Put on one zero, their energies agreed within 0.13 meV per atom in nine of ten, but about one magnetic run in fifty ended in another state."}, "notes": ["A learned potential took the relaxation's first steps, and DFT finished it. No distortion of lower symmetry was looked for, except any that an order of spins or orbitals brings, so the crystal may be unstable against one.", "The hull is built from a list of measured and predicted phases of these elements, in the same method. Most of those were relaxed by a learned potential and then loosely by DFT, which in a few left the potential's cell as it was.", "In our tests the cohesive energies of 22 transition metals missed by 0.4 eV per atom on average, and a compound carries its elements' errors in proportion.", "A label such as Na1 counts that element's sites, in the structure's order.", "Our list of phases has no other structure of this formula, so none was compared."], "structure": {"cell": {"a": 3.436, "b": 10.611, "c": 10.883}, "sites": [["Na", "4a", 0, 0.0628, 0], ["Na", "4a", 0, 0.3292, 0.2148], ["Ni", "4a", 0, 0.3721, 0.8622], ["Se", "4a", 0, 0.2159, 0.4801], ["S", "4a", 0, 0.0475, 0.2571]], "relaxed_in": "r²SCAN", "before_relaxation": {"source": "a calculated one, made by putting other elements into a structure from the Materials Project or the Crystallography Open Database and relaxing it with the learned potential PET-OMat", "space_group": "Cmc2_1", "cell": {"a": 3.461, "b": 10.712, "c": 10.945}, "sites": [["Na", "4a", 0, 0.0625, 0], ["Na", "4a", 0, 0.3302, 0.2171], ["Ni", "4a", 0, 0.3713, 0.8625], ["Se", "4a", 0, 0.2154, 0.4802], ["S", "4a", 0, 0.0502, 0.2575]]}}, "values": {"formation_energy_eV_per_atom": -0.918, "energy_above_hull_meV_per_atom": 36, "cohesive_energy_eV_per_atom": 3.38, "band_gap_eV": 0.81, "gap_is_direct": false, "least_direct_gap_eV": 1.16, "density_g_per_cm3": 3.61, "volume_Å3_per_atom": 19.84, "magnetic_order": "none", "dimensions_of_bonding": 3, "is_polar": true, "nearest_neighbours_Å": {"Ni–S": 2.23, "Ni–Se": 2.34, "Na–S": 2.8}, "neighbours": {"Na1": "2 S at 2.80 and 2.89 Å and 3 Se (2 at 2.92 and 1 at 2.96 Å)", "Na2": "3 S (2 at 2.92 and 1 at 3.02 Å) and 3 Se (2 at 3.12 and 1 at 3.13 Å) [distorted NaS₃Se₃ trigonal prism]", "Ni": "2 S at 2.23 Å and 2 Se at 2.34 Å [NiS₂Se₂ square, angles 82 to 101°]", "Se": "2 Ni at 2.34 Å (95° apart) and 6 Na at 2.92 to 3.13 Å", "S": "2 Ni at 2.23 Å (101° apart) and 5 Na at 2.80 to 3.02 Å"}, "shortest_distances_of_other_pairs_Å": {"Na–Ni": 3.05, "Na–Na": 3.44, "Ni–Ni": 3.44}, "lowest_mixture_of_other_formulas": [{"formula": "Na2Se", "space_group": "Fm-3m", "share_of_atoms": 0.6, "formation_energy_eV_per_atom": -1.266, "structure_is_from": "the Materials Project"}, {"formula": "NiS", "space_group": "P6_3/mmc", "share_of_atoms": 0.4, "formation_energy_eV_per_atom": -0.486}], "energy_above_that_mixture_meV_per_atom": 36}, "notes_on_the_results": {"notes": ["Through its 3 Se and 2 S, Na1 shares a face with 1 Na, edges with 5 Na and 3 Ni, and corners with 10 Na (Na–Se/S–Na 72 to 159°) and 4 Ni. Through its 3 Se and 3 S, Na2 shares a face with 1 Na, edges with 7 Na and 4 Ni, and corners with 10 Na (Na–Se/S–Na 113 to 145°) and 4 Ni. Through its 2 Se and 2 S, Ni shares edges with 7 Na and 2 Ni, and corners with 8 Na.", "The formation energy is relative to bcc Na, ferromagnetic fcc Ni, trigonal Se and orthorhombic S₈.", "No lower state came from starting with parallel spins.", "The band gap is indirect, from the zone-boundary point k = (0, 1, 0) to a point near k = (0.25, 0.25, 0). The least direct gap lies at a point near k = (0.22, 0.34, 0.01). Here k is in the reciprocal axes of the conventional cell.", "At its size, the gap in r²SCAN is typically 20 to 40% too narrow, by our tests, and can be under half the real one."]}, "run_times": {"relaxation_and_ground_state": ["The learned potential PET-OMat, first guess at the structure, which DFT may not use (10 atoms): 10 s on 4 vCPUs (AMD EPYC).", "r²SCAN single point, 4 runs (10 atoms): from 6 s (80 k-points, light settings) to 43 s (192 k-points) on 4 vCPUs (Intel Xeon), summing to 1.7 min.", "r²SCAN relaxation (10 atoms, 96 k-points, 5 steps): 24 s on 4 vCPUs (Intel Xeon).", "r²SCAN single point with band energies (10 atoms, 108 k-points, bands at 130 k-points): 13 s on 16 vCPUs (Intel Xeon).", "r²SCAN single point with band energies, 2 runs (10 atoms, 108 k-points): 23 s (bands at 15 k-points) and 41 s (bands at 29 k-points) on 4 vCPUs (Intel Xeon).", "Together these used 17 vCPU-minutes."]}}